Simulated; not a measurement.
{"formula": "TlSb4F13", "space_group": "I-4", "property": "elastic stiffness", "method": {"name": "r²SCAN, from the stresses under strains of about 1% with the atoms relaxed, at 0 K", "program": "dft", "known_error": "In our tests of r²SCAN on semiconductors and insulators without moments, the bulk modulus was typically 6% from the measured one (167 crystals), and the shear modulus 4%, mostly too high (57)."}, "notes": ["The constants are the independent ones, in Voigt's notation, with x along a and y in the plane of a and b.", "The first three moduli are a polycrystal's, as Hill's means of Reuss's and Voigt's bounds, and they give the sound speeds and the Debye temperature. The hydrostatic bulk modulus is a single crystal's, in the limit of zero pressure. The minimum conductivity is Cahill's estimate of what vibrations alone would carry in the same solid fully disordered, at high temperature, and isn't the crystal's.", "An elastically stable crystal can still have unstable vibrations.", "The values leave out spin–orbit coupling.", "The remaining notes are on the crystal's structure and ground state.", "Without spin–orbit coupling, the gap in r²SCAN of a halide of Tl or Pb is typically about 10% too narrow."], "values": {"bulk_modulus_GPa": 22.0, "shear_modulus_GPa": 9.3, "young_modulus_GPa": 24.4, "poisson_ratio": 0.32, "elastically_stable": true, "elastic_constants_GPa": {"C11": 32.0, "C12": 12.3, "C13": 16.5, "C33": 49.6, "C44": 10.4, "C66": 7.8, "C16": 4.8}, "density_g_per_cm3": 5.2, "hydrostatic_bulk_modulus_GPa": 21.4, "bulk_modulus_bounds_GPa": [21.4, 22.7], "shear_modulus_bounds_GPa": [8.3, 10.3], "universal_anisotropy_index": 1.3, "bulk_over_shear_modulus": 2.38, "young_moduli_along_x_y_z_GPa": [19.5, 19.5, 37.3], "linear_compressibilities_along_x_y_z_per_TPa": [20.0, 20.0, 6.84], "longitudinal_sound_speed_km_per_s": 2.57, "transverse_sound_speed_km_per_s": 1.34, "mean_sound_speed_km_per_s": 1.49, "debye_temperature_K": 174, "minimum_lattice_thermal_conductivity_W_per_m_K": 0.45}, "structure": {"cell": {"a": 9.559, "c": 6.564}, "sites": [["Tl", "2a", 0, 0, 0], ["Sb", "8g", 0.0218, 0.3003, 0.4958], ["F", "2c", 0, 0.5, 0.25], ["F", "8g", 0.0736, 0.8489, 0.6542], ["F", "8g", 0.0813, 0.3676, 0.904], ["F", "8g", 0.0993, 0.7653, 0.2774]], "relaxed_in": "r²SCAN", "starting_structure": "a measured one from the Crystallography Open Database"}, "ground_state": {"method": "r²SCAN", "program": "dft", "energy_above_hull_meV_per_atom": 0, "magnetic_order": "none"}, "run_times": {"this_property": ["r²SCAN relaxation in a fixed cell for the elastic constants, 5 runs (18 atoms, 81 k-points): from 9 s (1 step) to 68 s (8 steps) on 16 vCPUs (AMD EPYC), summing to 3.4 min."]}}